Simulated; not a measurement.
{"formula": "TlAg2RhF6", "space_group": "R-3", "property": "Bader charges", "method": {"name": "r²SCAN, with Bader's analysis of the density", "program": "our DFT code", "known_error": "In our tests on over 100 crystals, our DFT code's and VASP's mean charges of an element differed by 0.01 e in the median, and by about 0.3 e at most, in perchlorates, where our DFT code's match a calculation with all the electrons."}, "notes": ["A Bader charge is not an oxidation state: in a salt it's usually smaller, and in an alloy it also counts how the atoms share the space.", "Our own script averages the atoms' charges, and gives any maximum of the density on a bond between two like atoms of a non-metal or metalloid to those atoms.", "The values leave out spin–orbit coupling.", "The remaining notes are on the crystal's structure and ground state.", "r²SCAN puts Cu's and Ag's filled d levels too high, so such a compound's gap is typically 1 to 2 eV too narrow, and can close."], "values": {"mean_charges_e": {"Tl": 0.91, "Ag": 0.78, "Rh": 1.65, "F": -0.69}, "mean_basin_volumes_Å3": {"Tl": 26.3, "Ag": 20.4, "Rh": 11.7, "F": 12.9}}, "structure": {"cell": {"a": 6.314, "c": 13.582}, "sites": [["Tl", "3a", 0, 0, 0], ["Ag", "6c", 0, 0, 0.255], ["Rh", "3b", 0, 0, 0.5], ["F", "18f", 0.0089, 0.2648, 0.4185]], "relaxed_in": "r²SCAN", "starting_structure": "a calculated one from the Alexandria database"}, "ground_state": {"method": "r²SCAN", "program": "our DFT code", "energy_above_hull_meV_per_atom": 30, "magnetic_order": "none"}, "run_times": {"this_property": ["Our DFT code, r²SCAN single point with Bader charges (10 atoms, 7×7×7 k-mesh): 26 s on 4 vCPUs (Intel Xeon)."]}}